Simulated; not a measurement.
{"material": "amorphous SiO₂/largely crystalline HfO₂ with an oxide layer of 50% Lu and 50% Nb, at 3.6×10¹⁴ cations/cm²", "family": "thinner and thicker dipole layers between amorphous silica and largely crystalline hafnia", "design": {"dopant": "Lu", "codopant": "Nb", "share": 50, "cations": 4}, "added_cations_1e14_per_cm2": {"Lu": 1.81, "Nb": 1.81}, "method": "Learned potentials made this structure. NEP89 quenched the two films, and PET-MAD relaxed them, and then, with every mass set to 25 u, melted the middle of the stack at 5000 K, held it at 3200 K for 4.5 ps, cooled it to 1400 K in 9 ps and then to 100 K, and relaxed it. r²SCAN at 500 eV (PAW, Γ point, dipole correction) then relaxed it for up to 12 steps, towards 0.12 eV/Å. Atoms tagged 0 stayed where the potentials put them, and those tagged 2 moved as one body. The undoped stacks' and crystalline oxides' values were calculated beforehand in the DFT code, with the same PAW files. A threshold shift is the vacuum step of a blank, which is the same stack with a layer of HfO₂, less this stack's. The blank's layer has as many cations as this one. What HSE06 adds to the blank is taken from a blank with eight. No cell was tested for whether bonds still join the silica to the hafnia.", "check_against_measurements": "At this dose the method failed its check. With La, Al and Y, mean shifts from the blank were 0.165 V off, where predicting no shift gives 0.166, though the three came out in the measured order. From the stack with no layer, which wasn't the check's zero, they were 0.05 V off. The measured values were interpolated or scaled from other doses, and the other elements and quantities are unchecked at this one. No measured shift was compared for Lu. No measured shift was compared for Nb.", "limits": "There is no silicon channel, gate metal or fixed charge, and the layer was put at the interface by hand. The potentials have no explicit long-range electrostatics. PET-MAD's energies favour large dipoles more than r²SCAN's do, so it probably exaggerates differences between layers. The slab's free faces can set its gap. The melt's height is fixed by an assumed volume for each oxide, which the added thickness mostly repeats.", "note": "This is one small glass. Its step scatters from glass to glass by 0.6 to 1.2 V, depending on the layer, so only the mean of many is a prediction. A state's shares are as the DFT code divides it among the atoms, and another division would give other shares.", "zero_of_the_shifts": "The blank only adds HfO₂ to HfO₂, which should shift nothing, yet its vacuum step lies 0.21 ± 0.05 V from that of the stack with no layer, for an unknown cause. So the zero of these shifts is unsure by about that much, and those from the blank were mostly more negative than the measured ones. This layer's mean shift is negative from the blank and positive from the stack with no layer, so the calculation doesn't show which way it moves a threshold.", "threshold_shift_of_all_cells_V": {"mean": -0.045, "standard_error": 0.076, "cells": 127, "mean_from_the_stack_with_no_layer": 0.175}, "r2SCAN": {"vacuum_step_hafnia_less_silica_eV": -0.979, "slab_gap_eV": 3.155, "highest_filled_state_shares": {"Si": 0.0, "O": 0.95, "Hf": 0.05, "Nb": 0.0, "Lu": 0.0}, "lowest_empty_state_shares": {"Si": 0.02, "O": 0.32, "Hf": 0.03, "Nb": 0.63, "Lu": 0.01}, "threshold_shift_V": 0.048, "largest_force_left_eV_per_angstrom": 0.107, "dopants": {"Lu": {"effective_coordination_number": 4.77, "oxygen_bond_angstrom": 2.178, "share_of_its_oxygens_on_Si": 0.3, "share_of_its_oxygens_on_Hf": 0.7}, "Nb": {"effective_coordination_number": 4.49, "oxygen_bond_angstrom": 1.914, "share_of_its_oxygens_on_Si": 0.33, "share_of_its_oxygens_on_Hf": 0.56}}, "Si_O_Si_bridges": 43, "oxygens_on_one_Si": 10, "O_O_bonds": 0}, "structure_from_the_learned_potentials": {"cell_angstrom": [10.5, 10.5, 28.0], "elements": "Si O Si O O Si Si O Si O O O O Si O Si O O O O Si O Si O O Si Si Si O O O O Si O O Si O O O Si O O O Si O Si O O O O O O O Si Si O O O O O O O Si Si Si O Si O O Si O O O Hf O O O Hf Hf O Hf O O O O O O O O O O Hf O O O Hf O O O Hf O O O O O Hf O O O Hf O Hf O Hf Hf O Hf O O O O O Hf Hf O Hf Hf O O O Hf O Hf Hf O O Hf O O O Hf O Hf Hf Nb O O O O Lu Lu O Nb O O O", "tags": "000011000110111111111010000111101010110101001101010011001110000000001100122111212212122122211111112122112221221221221211122211112212211221222111111111111111", "positions_angstrom": [[4.75, 7.036, 8.667], [2.42, 5.132, 5.921], [0.911, 1.338, 6.186], [9.968, 1.146, 5.417], [8.779, 0.368, 11.988], [7.372, 5.677, 9.304], [4.015, 5.354, 6.299], [6.361, 6.863, 8.877], [9.177, 10.267, 5.85], [10.051, 8.183, 9.621], [5.218, 3.198, 11.659], [8.077, 5.046, 8.02], [1.734, 3.867, 13.388], [4.069, 2.746, 10.597], [6.594, 4.514, 10.06], [0.649, 8.479, 12.56], [3.516, 4.109, 9.865], [7.514, 8.665, 10.985], [4.59, 1.464, 9.659], [2.145, 8.718, 9.568], [2.013, 4.656, 9.45], [4.184, 5.686, 7.908], [3.059, 8.177, 10.818], [8.884, 2.545, 8.132], [4.571, 6.675, 5.511], [6.017, 2.934, 6.274], [1.333, 4.062, 6.515], [7.492, 1.115, 11.317], [2.0, 7.72, 11.975], [7.26, 4.967, 12.578], [2.817, 2.238, 11.494], [9.097, 10.41, 7.49], [1.524, 3.122, 11.969], [2.568, 8.235, 5.53], [4.937, 1.22, 16.506], [8.727, 3.839, 7.159], [0.701, 9.913, 11.778], [7.095, 0.897, 9.74], [7.56, 3.459, 6.07], [8.905, 7.797, 10.716], [10.188, 4.301, 6.522], [7.746, 2.669, 11.576], [1.618, 2.688, 5.68], [0.97, 7.788, 8.883], [1.477, 6.224, 9.157], [10.278, 0.681, 11.459], [4.386, 8.223, 7.607], [0.328, 2.036, 12.089], [6.209, 0.022, 7.526], [9.984, 0.804, 9.884], [0.701, 8.116, 7.348], [10.209, 9.089, 5.33], [1.132, 4.15, 10.733], [3.482, 0.999, 17.174], [6.171, 10.5, 5.896], [0.667, 1.459, 7.786], [5.226, 5.713, 14.598], [5.813, 2.905, 14.446], [4.027, 7.068, 10.109], [5.818, 1.536, 5.435], [7.659, 10.104, 5.32], [1.819, 3.884, 8.036], [4.148, 8.184, 5.984], [5.887, 1.155, 8.636], [1.2, 8.951, 6.044], [4.926, 4.071, 5.882], [9.696, 1.158, 8.376], [5.078, 9.391, 5.395], [8.462, 6.308, 10.308], [6.682, 3.892, 11.556], [1.77, 10.483, 6.056], [5.759, 2.565, 7.845], [9.701, 7.706, 12.151], [4.196, 2.416, 22.255], [0.196, 9.42, 20.667], [10.134, 5.755, 14.103], [4.829, 4.24, 17.212], [5.546, 7.709, 15.163], [6.862, 7.666, 21.153], [8.982, 9.119, 17.636], [4.199, 5.915, 22.254], [3.053, 0.667, 22.677], [4.027, 7.424, 18.318], [5.495, 7.664, 22.625], [2.132, 1.608, 16.534], [0.198, 5.918, 20.667], [5.447, 9.418, 20.669], [0.102, 3.802, 17.104], [0.244, 4.166, 22.622], [7.972, 2.416, 20.864], [7.975, 5.916, 20.862], [2.488, 7.917, 16.991], [6.485, 4.215, 19.103], [0.541, 8.71, 14.111], [9.942, 2.965, 14.78], [5.312, 5.832, 18.507], [3.535, 9.9, 17.623], [1.515, 0.566, 19.106], [8.303, 4.166, 22.675], [0.496, 5.727, 18.353], [5.444, 2.417, 20.668], [3.055, 7.667, 22.676], [5.554, 9.53, 14.104], [1.185, 7.712, 18.88], [0.193, 2.415, 20.664], [9.448, 2.415, 22.252], [3.052, 4.167, 22.68], [3.651, 7.879, 15.433], [5.494, 4.165, 22.624], [9.451, 9.415, 22.255], [6.303, 0.588, 18.934], [9.448, 5.915, 22.252], [0.246, 0.667, 22.624], [5.335, 9.324, 18.487], [1.611, 4.166, 21.151], [2.725, 9.417, 20.865], [1.259, 2.376, 18.216], [5.447, 5.916, 20.667], [9.129, 6.123, 17.995], [6.606, 7.635, 19.021], [0.985, 9.275, 16.754], [8.305, 0.668, 22.679], [4.198, 9.416, 22.254], [6.861, 0.666, 21.154], [8.398, 0.67, 15.359], [7.899, 7.471, 17.353], [9.02, 2.345, 16.387], [6.242, 6.354, 16.809], [2.722, 2.417, 20.866], [2.726, 5.915, 20.865], [5.654, 2.48, 18.37], [5.495, 0.668, 22.626], [1.611, 0.666, 21.15], [0.676, 4.418, 14.979], [10.042, 1.215, 17.722], [7.973, 9.417, 20.871], [1.613, 7.666, 21.151], [1.646, 4.203, 19.069], [8.304, 7.663, 22.679], [0.246, 7.668, 22.623], [6.861, 4.166, 21.151], [7.109, 2.715, 16.87], [8.244, 6.128, 13.849], [0.181, 9.678, 18.532], [6.021, 9.044, 12.26], [7.81, 4.859, 15.303], [1.487, 6.145, 16.638], [4.273, 9.064, 11.508], [6.565, 7.498, 13.208], [9.665, 9.418, 15.48], [6.3, 0.912, 14.924], [8.239, 7.712, 15.314], [5.982, 4.343, 15.551], [6.342, 0.474, 12.287], [6.203, 8.952, 16.74], [3.636, 2.014, 18.464]]}, "structure_after_r2SCAN": {"cell_angstrom": [10.5, 10.5, 28.0], "elements": "Si O Si O O Si Si O Si O O O O Si O Si O O O O Si O Si O O Si Si Si O O O O Si O O Si O O O Si O O O Si O Si O O O O O O O Si Si O O O O O O O Si Si Si O Si O O Si O O O Hf O O O Hf Hf O Hf O O O O O O O O O O Hf O O O Hf O O O Hf O O O O O Hf O O O Hf O Hf O Hf Hf O Hf O O O O O Hf Hf O Hf Hf O O O Hf O Hf Hf O O Hf O O O Hf O Hf Hf Nb O O O O Lu Lu O Nb O O O", "tags": "000011000110111111111010000111101010110101001101010011001110000000001100122111212212122122211111112122112221221221221211122211112212211221222111111111111111", "positions_angstrom": [[4.75, 7.036, 8.667], [2.42, 5.132, 5.921], [0.911, 1.338, 6.186], [9.968, 1.146, 5.417], [8.78, 0.311, 11.975], [7.358, 5.659, 9.304], [4.015, 5.354, 6.299], [6.361, 6.863, 8.877], [9.177, 10.267, 5.85], [10.032, 8.153, 9.595], [5.187, 3.089, 11.578], [8.077, 5.046, 8.02], [1.686, 3.787, 13.386], [4.015, 2.687, 10.535], [6.574, 4.469, 10.013], [0.632, 8.463, 12.542], [3.499, 4.09, 9.855], [7.503, 8.629, 10.988], [4.535, 1.419, 9.589], [2.132, 8.732, 9.554], [2.003, 4.657, 9.451], [4.184, 5.686, 7.908], [3.036, 8.176, 10.799], [8.884, 2.545, 8.132], [4.571, 6.675, 5.511], [6.017, 2.934, 6.274], [1.333, 4.062, 6.515], [7.47, 1.043, 11.342], [1.989, 7.708, 11.959], [7.132, 4.874, 12.538], [2.764, 2.194, 11.44], [9.097, 10.41, 7.49], [1.492, 3.091, 11.942], [2.568, 8.235, 5.53], [4.667, 0.984, 16.35], [8.727, 3.839, 7.159], [0.713, 9.905, 11.777], [7.047, 0.847, 9.768], [7.56, 3.459, 6.07], [8.897, 7.77, 10.702], [10.188, 4.301, 6.522], [7.72, 2.605, 11.56], [1.618, 2.688, 5.68], [0.97, 7.788, 8.883], [1.483, 6.226, 9.156], [10.267, 0.652, 11.443], [4.386, 8.223, 7.607], [0.284, 2.026, 12.046], [6.209, 0.022, 7.526], [9.969, 0.769, 9.872], [0.701, 8.116, 7.348], [10.209, 9.089, 5.33], [1.119, 4.154, 10.732], [3.229, 0.736, 17.032], [6.171, 10.5, 5.896], [0.667, 1.459, 7.786], [5.024, 5.545, 14.452], [5.579, 2.762, 14.307], [4.009, 7.06, 10.1], [5.818, 1.536, 5.435], [7.659, 10.104, 5.32], [1.819, 3.884, 8.036], [4.148, 8.184, 5.984], [5.887, 1.155, 8.636], [1.2, 8.951, 6.044], [4.926, 4.071, 5.882], [9.696, 1.158, 8.376], [5.078, 9.391, 5.395], [8.438, 6.274, 10.328], [6.63, 3.804, 11.486], [1.77, 10.483, 6.056], [5.759, 2.565, 7.845], [9.709, 7.691, 12.114], [3.904, 2.106, 22.143], [-0.097, 9.109, 20.554], [10.0, 5.594, 14.035], [4.59, 4.007, 17.056], [5.302, 7.523, 15.054], [6.57, 7.355, 21.04], [8.701, 8.926, 17.558], [3.906, 5.604, 22.142], [2.76, 0.356, 22.564], [3.769, 7.139, 18.205], [5.202, 7.354, 22.512], [1.868, 1.329, 16.402], [-0.094, 5.608, 20.554], [5.154, 9.108, 20.556], [-0.153, 3.579, 17.011], [-0.049, 3.855, 22.509], [7.68, 2.105, 20.751], [7.682, 5.606, 20.749], [2.247, 7.645, 16.882], [6.212, 3.913, 18.975], [0.48, 8.663, 14.093], [9.788, 2.809, 14.65], [5.078, 5.564, 18.383], [3.289, 9.645, 17.512], [1.222, 0.284, 18.99], [8.01, 3.856, 22.562], [0.238, 5.447, 18.263], [5.151, 2.107, 20.556], [2.762, 7.356, 22.564], [5.397, 9.369, 14.042], [0.936, 7.418, 18.785], [-0.1, 2.104, 20.552], [9.155, 2.104, 22.139], [2.759, 3.856, 22.567], [3.415, 7.681, 15.328], [5.201, 3.855, 22.512], [9.158, 9.105, 22.142], [6.022, 0.299, 18.813], [9.155, 5.604, 22.139], [-0.046, 0.357, 22.511], [5.057, 9.035, 18.391], [1.318, 3.856, 21.038], [2.432, 9.107, 20.752], [0.993, 2.086, 18.096], [5.154, 5.605, 20.555], [8.894, 5.92, 17.895], [6.348, 7.338, 18.913], [0.736, 8.981, 16.699], [8.012, 0.358, 22.567], [3.906, 9.106, 22.141], [6.568, 0.356, 21.041], [8.222, 0.507, 15.192], [7.658, 7.264, 17.253], [8.809, 2.18, 16.231], [6.016, 6.118, 16.682], [2.429, 2.107, 20.754], [2.433, 5.605, 20.752], [5.4, 2.19, 18.218], [5.202, 0.357, 22.514], [1.318, 0.355, 21.037], [0.526, 4.253, 14.932], [9.795, 0.98, 17.527], [7.68, 9.106, 20.758], [1.32, 7.356, 21.038], [1.372, 3.906, 18.964], [8.011, 7.353, 22.566], [-0.047, 7.357, 22.51], [6.568, 3.856, 21.038], [6.855, 2.43, 16.705], [8.112, 5.95, 13.851], [-0.085, 9.371, 18.451], [5.972, 8.952, 12.225], [7.631, 4.639, 15.248], [1.273, 5.86, 16.538], [4.24, 9.089, 11.446], [6.418, 7.363, 13.119], [9.476, 9.274, 15.403], [6.126, 0.792, 14.812], [8.077, 7.542, 15.24], [5.759, 4.176, 15.428], [6.35, 0.388, 12.344], [5.961, 8.687, 16.664], [3.379, 1.747, 18.326]]}, "run_times": ["melt and quench of 2 cells with the learned potential PET-MAD, 64 runs (156 atoms): 2,317 to 8,830 s each on 4 vCPUs (AMD EPYC, Intel Xeon).", "r²SCAN relaxation, 128 runs (156 atoms): 82 to 700 s each on 16 vCPUs (AMD EPYC, Intel Xeon).", "HSE06 single point, 4 runs (156 atoms): 394 to 645 s each on 16 vCPUs (AMD EPYC, Intel Xeon)."]}